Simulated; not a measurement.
{"formula": "Ba2ZnSbTe5", "space_group": "Cmc2_1", "property": "orbital make-up of the electronic states", "method": {"name": "r²SCAN+rVV10, with Löwdin's projections of the states", "program": "our DFT code", "known_error": "In our tests on 61 crystals, our DFT code and VASP agreed within 0.05 eV on a centre and 1 point on a share nine times in ten, but another choice of orbitals often changes a share by 10 to 60% of itself, and typically moves a centre by 0.1 eV, or by 0.3 for an early metal's d and 0.7 for a metal's p."}, "notes": ["Our DFT code projects the states on free atoms' orbitals, made orthogonal by Löwdin's method, and our own script averages over energy, so counts and shares are approximate.", "A shell's centre is the mean energy of the middle 80% of its filled states, over all its element's atoms, and its marks are the means around their 10% and 90% points. Its count includes its share of the bonds, so a formally empty shell has one too.", "In our tests against measurement (in arXiv:1505.05245 and arXiv:2007.11150), r²SCAN put the d states of Zn and Cd 1.6 to 3.2 eV too high.", "Energies are from the Fermi level, and states are counted down to −17 eV. A shell may have gaps between its marks, so its centre is a mean and needn't be a level. Weight in a distant band can pull a mark far out, and the centre too.", "Densities of states are of both spins, and are converged to about 5%, except beside narrow peaks and in dips. Those at the Fermi level are averaged over about 0.1 eV, so beside a steep edge they take in its tail.", "The rest of the states lies in shells that aren't named, such as most elements' outer s, or in no orbital, as between the atoms. Most metals' empty p shells aren't projected on, so their neighbours' counts and shares take in part of that weight.", "The empty d shell of Ba is projected on for the shares, and not for the counts.", "The d shell of Ba is wide enough to take in part of the neighbours' states, so its weight at the Fermi level can be too high.", "These states are calculated without spin–orbit coupling, which would split Ba 5p, Sb 5p and Te 5p."], "structure": {"cell": {"a": 4.58, "b": 21.945, "c": 12.544}, "sites": [["Ba", "4a", 0, 0.1138, 0], ["Ba", "4a", 0, 0.115, 0.4181], ["Zn", "4a", 0, 0.4543, 0.1393], ["Sb", "4a", 0, 0.232, 0.7081], ["Te", "4a", 0, 0.081, 0.7194], ["Te", "4a", 0, 0.2732, 0.0448], ["Te", "4a", 0, 0.2738, 0.3706], ["Te", "4a", 0, 0.3637, 0.7087], ["Te", "4a", 0, 0.4998, 0.9529]], "relaxed_in": "r²SCAN+rVV10", "starting_structure": "a calculated one from the Alexandria database"}, "values": {"filled_shells": {"Ba 5p": {"electrons_per_atom": 6.0, "centre_eV": -13.24, "lower_mark_eV": -13.4, "upper_mark_eV": -12.6}, "Zn 3d": {"electrons_per_atom": 10.0, "centre_eV": -7.12, "lower_mark_eV": -7.3, "upper_mark_eV": -7.0}, "Sb 5s": {"electrons_per_atom": 1.9, "centre_eV": -9.04, "lower_mark_eV": -12.1, "upper_mark_eV": -3.0}, "Sb 5p": {"electrons_per_atom": 2.8, "centre_eV": null, "lower_mark_eV": null, "upper_mark_eV": -1.2}, "Te 5s": {"electrons_per_atom": 1.9, "centre_eV": -10.68, "lower_mark_eV": -12.1, "upper_mark_eV": -7.9}, "Te 5p": {"electrons_per_atom": 4.8, "centre_eV": -2.09, "lower_mark_eV": -4.5, "upper_mark_eV": -0.8}}, "states_at_the_fermi_level_per_eV_per_atom": 0.22, "mean_states_per_eV_per_atom_in_ranges_from_the_fermi_level": {"−1.5 to 0 eV": 0.68, "−0.3 to 0 eV": 0.25, "0 to 0.3 eV": 0.17, "0 to 1.5 eV": 0.11}, "shares_at_the_fermi_level_percent": {"Te 5p": 75, "Sb 5p": 8, "Sb 5s": 8, "Ba 5d": 4, "Te 5s": 2, "the rest": 3}, "states_at_the_fermi_level_per_eV_per_atom_of_its_element": {"Ba 5d": 0.037, "Zn 3d": 0.002, "Sb 5s": 0.15, "Sb 5p": 0.16, "Te 5s": 0.009, "Te 5p": 0.3}}, "ground_state": {"method": "r²SCAN+rVV10", "program": "our DFT code", "energy_above_hull_meV_per_atom": 66, "magnetic_order": "none"}, "notes_on_the_results": {"notes": ["Part of Sb 5p lies far down, among the s bands, which pull its lower mark down to −9.2 eV, and can pull its centre too, which comes out at −3.76 eV, so neither is given as a value.", "Within 1.5 eV of the Fermi level the density of states, per eV and atom and averaged over about 0.1 eV, is highest (1.25) at the lower end of that range. Within 1.5 eV of the Fermi level it is lowest (0.017) at +0.95 eV."]}, "run_times": {"this_property": ["Our DFT code, r²SCAN+rVV10 single point with density of states, 2 runs (18 atoms, 192 k-points, 1,350-point k-mesh for the density of states): 7.6 to 9.9 min each on 16 vCPUs.", "Of these, the runs added for the analysis of the shells (methods run: r²SCAN+rVV10) used 2.0 vCPU-hours.", "Of these, the runs added for the analysis of the Fermi level (methods run: r²SCAN+rVV10) used 2.6 vCPU-hours.", "A calculation may also rest on runs that weren't added for it."]}}